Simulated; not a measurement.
{"formula": "TaNbS4", "space_group": "Pm", "property": "refractive index and optical absorption", "method": {"name": "r²SCAN+rVV10 by independent particles, moved to HSE06's gap, without excitons, local fields, phonons or spin–orbit coupling", "program": "dft", "known_error": "We have no test on magnets, and in our tests on 54 other crystals with direct gaps over 1.2 eV, it missed the refractive index measured below the gap by 3% on average."}, "notes": ["Spin–orbit coupling, which is left out, may change the gap and this spectrum.", "The onsets share the error of HSE06's gap. In our one test on a magnet of a 4d or 5d metal HSE06's gap was about 2 eV wider than the measured one, and in 44 magnetic insulators of 3d metals it missed by 0.7 eV on average.", "The remaining notes are on the crystal's structure and ground state.", "The ground state's two gaps alone don't show whether spin–orbit coupling has inverted the bands.", "r²SCAN+rVV10 can choose the wrong magnetic order, or give one to a crystal that really has none."], "caution": "Some of these results are doubtful; see the notes after them.", "structure": {"cell": {"a": 5.775, "b": 3.332, "c": 6.443, "beta": 107.42}, "sites": [["Ta", "1a", 0, 0, 0], ["Nb", "1b", 0.4964, 0.5, 0.0002], ["S", "1a", 0.2427, 0, 0.7455], ["S", "1a", 0.4131, 0, 0.2556], ["S", "1b", 0.7475, 0.5, 0.7483], ["S", "1b", 0.9161, 0.5, 0.2525]], "relaxed_in": "r²SCAN+rVV10", "starting_structure": "a calculated one from the Open Quantum Materials Database"}, "values": {"refractive_index_at_long_wavelengths": 4.43, "electronic_permittivity": 19.6, "refractive_index_at_589_nm": 2.84, "refractive_index_at_589_nm_by_polarisation": {"nearly perpendicular to the ab plane": 2.5, "at 4° from a": 2.88, "along b": 3.11}, "birefringence_at_long_wavelengths": 2.181, "birefringence_at_589_nm": 0.612, "abbe_number": null, "onset_of_direct_absorption_at_1_per_μm_eV": 0.63, "onset_above_band_gap_eV": 0.11, "onset_of_direct_absorption_at_10_per_μm_eV": 0.68, "direct_absorption_at_589_nm_per_μm": 11, "efficiency_of_an_ideal_solar_cell_0.5_μm_thick_by_direct_absorption_percent": 14.5}, "ground_state": {"method": "r²SCAN+rVV10", "program": "dft", "energy_above_hull_meV_per_atom": 0, "magnetic_order": "antiferromagnetic"}, "notes_on_the_results": {"notes": ["Every transition is moved up by 0.36 eV, which makes the least direct gap 0.63 eV, as in HSE06. The band gap in HSE06 is 0.52 eV, and without phonons nothing is absorbed between the two.", "The transition across r²SCAN+rVV10's least direct gap is weak: its Kane energy 2|p|²/m is 0.49 eV, as a mean over polarisations. The first transition at that point whose mean Kane energy is 1 eV or more lies 2.90 eV higher. But absorption is strong just above that gap, so the transition across the least direct gap doesn't describe the edge.", "Some polarisation reaches 1 per μm at 0.63 eV, and at 0.88 eV all of them do, a spread of 0.25 eV. The first polarisation lies along a and the last perpendicular to the ab plane, 90° apart.", "Up to 8 eV, the mean ε₂, smoothed by 0.1 eV, has peaks of 24 at 0.9 eV, 3.0 at 2.2 eV, 9.5 at 3.7 eV and 11 at 6.4 eV.", "Light of 589 nm lies above the direct gap, so the index there is the real part of a complex one, which we haven't tested and which can change fast with the wavelength. The mean index rises by 0.4254 from 656 to 486 nm, for an Abbe number of 4.3, which doesn't count, since the crystal absorbs at or near those wavelengths.", "Sunlight (AM1.5G) offers 66.2 mA/cm² above the band gap of 0.52 eV, of which a film 500 nm thick on a mirror, with no reflection at its front, absorbs 61.4 by direct transitions. With only the radiative loss of a perfect absorber with that gap, a film's efficiency would be 14.5%. That is as uncertain as the absorption near the edge.", "The shift exceeds the gap that it corrects, so the strength of the absorption near the edge is uncertain. Where that absorption is strong, the index is uncertain too, even at long wavelengths. In a magnet one shift for all transitions is crude, and those within an ion's own shell, which colour many such crystals, are missing. Local fields would lower the index and the absorption most for light polarised perpendicular to its layers. In our tests on four layered semiconductors, that index less the one within the layers was 0.2 to 0.6 too high, so a large birefringence may be half the real one, and a small one many times too small or of the wrong sign.", "HSE06 can hold up moments and open a false gap in a compound of a 4d or 5d metal that is really a metal, as many ruthenates and molybdates are.", "The remaining notes are on the crystal's structure and ground state.", "The crystal's relaxation began in space group Amm2 with 6 atoms in the primitive cell, and didn't keep that symmetry.", "Calculated moments can open a gap as narrow as this crystal's in one that is really a metal, as r²SCAN's do in TaSe₂, though a real gap may also be wider."]}, "run_times": {"this_property": ["HSE06 single point with band energies, 2 runs (12 atoms, 30 k-points, spin-polarised): 40 s (bands at 5 k-points) and 49 s (bands at 13 k-points) on 16 vCPUs (AMD EPYC).", "PBEsol+U single point (12 atoms, 12 k-points, spin-polarised): 6 s on 4 vCPUs (AMD EPYC).", "HSE06 single point (12 atoms, 30 k-points, spin-polarised): 20 s on 16 vCPUs (AMD EPYC).", "r²SCAN+rVV10 single point with independent-particle optics (12 atoms, 384 k-points, 117 bands, k·p interpolation between the k-points, spin-polarised): 95 s on 16 vCPUs (AMD EPYC).", "r²SCAN+rVV10 single point with independent-particle optics (12 atoms, 384 k-points, 1 k-point for the optics, 35 empty bands, spin-polarised): 1.8 min on 16 vCPUs (AMD EPYC).", "Together these used 83 vCPU-minutes."]}}